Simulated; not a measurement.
{"formula": "Ga2AlN3", "space_group": "Imm2", "property": "Pockels effect", "method": {"name": "r²SCAN perturbation theory for χ⁽²⁾, the Raman tensors, the Born charges and the vibrations at Γ, in a clamped cell at 0 K and at low optical frequency", "program": "The DFT code for the response and the vibrations for the crystal's structure, with our own scripts for combining those by Veithen, Gonze and Ghosez's formula", "known_error": "In our tests on ten bulk crystals with gaps over 1.5 eV in r²SCAN, a main entry was typically 16% from the measured one and 0.6 to 1.3 times it, but three or four times off against films of AlN and GaN, and other entries were rougher."}, "notes": ["r is in Voigt's notation, with x, y and z along a, b and c. Symmetry gives the entries that aren't listed, and all change sign in the inverted crystal.", "Each largest value is over all polarisations of the light and directions of the field. The field's sense, which isn't given, is the one that makes r positive, and its parts' signs follow that.", "A field E changes the refractive index n by −n³rE/2.", "The remaining notes are on the crystal's structure and ground state.", "The gap in r²SCAN is typically 20 to 30% too narrow, by our tests."], "values": {"largest_r_pm_per_V": 0.21, "largest_n3r_pm_per_V": 2.39, "largest_n3r_over_the_permittivity_along_the_field_pm_per_V": 0.26, "of_the_largest_r": {"light_polarised": "at θ = 58° from z and φ = 90° from x", "field": "at θ = 47° from z and φ = 90° from x", "electrons_part_pm_per_V": -0.61, "ions_part_pm_per_V": 0.82, "clamped_permittivity_along_the_field": 9.23, "vibrations_that_give_most": [{"frequency_cm-1": 597, "part_pm_per_V": 0.42, "kinetic_energy": "74% on N and 21% on Al"}, {"frequency_cm-1": 592, "part_pm_per_V": 0.38, "kinetic_energy": "74% on N and 20% on Al"}]}, "r_pm_per_V": {"r23": -0.2, "r51": 0.18, "r42": -0.17, "r13": 0.12, "r33": -0.02}, "electrons_parts_pm_per_V": {"r23": 0.52, "r51": -0.51, "r42": 0.53, "r13": -0.51, "r33": 0.01}, "ions_parts_pm_per_V": {"r23": -0.72, "r51": 0.69, "r42": -0.7, "r13": 0.63, "r33": -0.02}, "refractive_indices_for_light_polarised": {"along a": 2.242, "along b": 2.241, "along c": 2.238}}, "structure": {"cell": {"a": 3.151, "b": 9.453, "c": 4.451}, "sites": [["Ga", "4d", 0, 0.3341, 0], ["Al", "2a", 0, 0, 0.0011], ["N", "2b", 0, 0.5, 0.7377], ["N", "4d", 0, 0.1627, 0.7565]], "relaxed_in": "r²SCAN", "starting_structure": "a calculated one from the Alexandria database"}, "ground_state": {"method": "r²SCAN", "program": "dft", "energy_above_hull_meV_per_atom": 13, "magnetic_order": "none"}, "notes_on_the_results": {"notes": ["The electrons' response keeps r²SCAN's own gap, which is about 3.0 eV on its k-mesh, though a mesh can miss the band edges. The cell is clamped, as above its acoustic resonances, so the part that a piezoelectric strain adds is left out.", "The product n³r is largest for about the same light and field as r.", "The ratio of n³r to the clamped permittivity along the field is largest for about the same light and field as r.", "The largest r is a small remainder of larger parts that nearly cancel, so in proportion it's less sure than usual, and may depend much on the structure.", "The structure was relaxed with older ones."]}, "run_times": {"this_property": ["r²SCAN DFPT Γ-point phonons, permittivity and Born charges with their ground state (6 atoms, 240 k-points, further k-points of its own for the field's response): 23 s on 16 vCPUs (Intel Xeon).", "r²SCAN DFPT Raman tensors and χ⁽²⁾ with their ground state (6 atoms, 7×7×7 k-mesh, further k-points of its own for the field's response): 3.1 min on 16 vCPUs (Intel Xeon).", "Together these used 56 vCPU-minutes."]}}